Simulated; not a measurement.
{"formula": "YCo3", "space_group": "R-3m", "property": "surface energy and work function", "of": {"face": "(0 0 0 1)", "termination": "half a plane of Co, with Y at 0.59 Å beneath it as cut"}, "method": {"name": "r²SCAN on a slab", "program": "dft", "known_error": "In our r²SCAN tests on four faces of Fe and Ni, work functions were 0.25 to 1.0 eV too low, and Fe's mean surface energy matched measurement; other magnets' are untested."}, "notes": ["The slab was started in the crystal's magnetic order, and no other was tried at the face.", "The surface stress is rough: in our test on one face of a metal, it went from 0.8 to 1.9 N/m with the mesh and the thickness.", "The moments are sizes, for each element's outermost atoms, however deep those lie. Each is within a sphere whose radius is about 0.4 of its atom's shortest bond, so a change in that bond at the face changes the value by that alone.", "The cut leaves half of one plane on each side, and a face that ends in a whole plane can have very different values.", "The cut breaks 41.0 Y–Co (2.97 to 3.07 Å), 13.7 Co–Co (2.51 Å) and 13.7 Y–Y (3.14 Å) bonds per nm², for the two new faces together.", "The slab is bare and stoichiometric. A learned potential (PET-OMat) chose its cut and starting positions, from which r²SCAN relaxed it. A reconstruction may have been missed, and no other thickness was tried.", "The remaining notes are on the crystal's structure and ground state.", "r²SCAN puts the magnetic metals Cr, Fe and Co too low in energy beside many of their compounds, so one that has been made can seem unstable, most of all where that element is among its competing phases.", "r²SCAN can give a metal moments that are too large, or that the real one lacks, and can choose the wrong order."], "structure": {"cell": {"a": 5.036, "c": 24.078}, "sites": [["Y", "3a", 0, 0, 0], ["Y", "6c", 0, 0, 0.142], ["Co", "3b", 0, 0, 0.5], ["Co", "6c", 0, 0, 0.3276], ["Co", "18h", 0.1737, 0.8263, 0.2531]], "relaxed_in": "r²SCAN", "starting_structure": "a measured one from the Crystallography Open Database", "slab": {"atoms": 48, "thickness_A": 16.1, "surface_cell": {"a": 5.04, "b": 8.72, "gamma": 90.0}}}, "values": {"surface_energy_J_per_m2": 1.55, "work_function_eV": 2.79, "tensile_surface_stress_averaged_over_directions_N_per_m": 3.4, "outer_atoms_move_out_from_slab_middle_A": {"Co": -0.36}, "moment_within_spheres_of_topmost_atoms_μB": {"Co": 1.95, "Y": 0.3}, "their_moment_within_spheres_in_the_crystal_μB": {"Co": 1.56, "Y": 0.32}}, "ground_state": {"method": "r²SCAN", "program": "dft", "energy_above_hull_meV_per_atom": 42, "magnetic_order": "ferromagnetic"}, "notes_on_the_results": {"notes": ["Another cut of this face gives 1.59 J/m², as the mean of its two sides."]}, "run_times": {"this_property": ["The learned potential PET-OMat, first guess at the structure, which DFT may not use (12 atoms): 12 s on 4 vCPUs (Intel Xeon).", "The learned potential PET-OMat, screening and relaxations of candidate slabs, 3 runs (at most 96 atoms): from 65 s (1 face) to 4.9 min (12 faces) on 16 vCPUs (AMD EPYC), summing to 7.2 min.", "r²SCAN relaxation in a fixed cell (24 atoms, 64 k-points, spin-polarised, cell with vacuum, 5 steps): 2.1 min on 4 vCPUs (AMD EPYC 9R45).", "r²SCAN relaxation in a fixed cell, 2 runs (spin-polarised, cell with vacuum): 9.6 min (36 atoms, 64 k-points, 9 steps) and 14 min (48 atoms, 40 k-points, 12 steps) on 16 vCPUs.", "r²SCAN relaxation in a fixed cell, 2 runs (spin-polarised, cell with vacuum): 10 s (36 atoms, 40 k-points, 10 steps) and 18 s (72 atoms, 20 k-points, 7 steps) on one H100 GPU.", "r²SCAN single point, 3 runs (spin-polarised): from 3.6 min (24 atoms, 121 k-points, cell with vacuum) to 23 min (12 atoms, 1,232 k-points) on 4 vCPUs, summing to 32 min.", "r²SCAN single point, 6 runs (spin-polarised): from 1.9 min (36 atoms, 77 k-points, cell with vacuum) to 8.3 min (12 atoms, 1,936 k-points) on 16 vCPUs, summing to 29 min.", "r²SCAN single point (24 atoms, 693 k-points, spin-polarised): 21 s on one H100 GPU.", "Together these used 18 vCPU-hours and 49 s of an H100.", "These runs were for 5 cuts of its faces together."]}}